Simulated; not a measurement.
{"formula": "Gd2Mo2C3", "space_group": "C2/m", "property": "orbital make-up of the electronic states", "method": {"name": "r²SCAN, with Löwdin's projections of the states", "program": "our DFT code", "known_error": "In our tests on 61 crystals, our DFT code and VASP agreed within 0.05 eV on a centre and 1 point on a share nine times in ten, but another choice of orbitals often changes a share by 10 to 60% of itself, and typically moves a centre by 0.1 eV, or by 0.3 for an early metal's d and 0.7 for a metal's p."}, "notes": ["Our DFT code projects the states on free atoms' orbitals, made orthogonal by Löwdin's method, and our own script averages over energy, so counts and shares are approximate.", "A shell's centre is the mean energy of the middle 80% of its filled states, over all its element's atoms, and its marks are the means around their 10% and 90% points. Its count includes its share of the bonds, so a formally empty shell has one too.", "r²SCAN puts Gd's filled 4f states about 3 eV too high, and its empty ones too low.", "Energies are from the Fermi level, and states are counted down to −12 eV, or −17 for Gd 5d, Mo 4d and C 2p. A shell may have gaps between its marks, so its centre is a mean and needn't be a level. Weight in a distant band can pull a mark far out, and the centre too.", "Densities of states are of both spins, and are converged to about 5%, except beside narrow peaks and in dips. Those at the Fermi level are averaged over about 0.1 eV, so beside a steep edge they take in its tail.", "The rest of the states lies in shells that aren't named, such as most elements' outer s, or in no orbital, as between the atoms. Most metals' empty p shells aren't projected on, so their neighbours' counts and shares take in part of that weight.", "The d shell of Gd is wide enough to take in part of the neighbours' states, so its weight in the filled states and at the Fermi level can be too high.", "These states are calculated without spin–orbit coupling, which would split Gd 4f.", "The remaining notes are on the crystal's structure and ground state.", "r²SCAN can choose the wrong magnetic order in a metal."], "caution": "The crystal's structure or ground state is in some doubt; see the notes after the results.", "values": {"filled_shells": {"Gd 5d": {"electrons_per_atom": 2.1, "centre_eV": null, "lower_mark_eV": null, "upper_mark_eV": -0.6}, "Gd 4f": {"electrons_per_atom": 7.0, "centre_eV": -4.47, "lower_mark_eV": -4.6, "upper_mark_eV": -4.2}, "Mo 4d": {"electrons_per_atom": 4.9, "centre_eV": -3.01, "lower_mark_eV": null, "upper_mark_eV": -0.6}, "C 2p": {"electrons_per_atom": 3.1, "centre_eV": -3.37, "lower_mark_eV": -5.0, "upper_mark_eV": -1.7}}, "states_at_the_fermi_level_per_eV_per_atom": 0.24, "mean_states_per_eV_per_atom_in_ranges_from_the_fermi_level": {"−1.5 to 0 eV": 0.52, "−0.3 to 0 eV": 0.3, "0 to 0.3 eV": 0.34, "0 to 1.5 eV": 0.42}, "shares_at_the_fermi_level_percent": {"Mo 4d": 50, "Gd 5d": 24, "C 2p": 16, "Gd 4f": 3, "the rest": 7}, "states_at_the_fermi_level_per_eV_per_atom_of_its_element": {"Gd 5d": 0.2, "Gd 4f": 0.022, "Mo 4d": 0.41, "C 2p": 0.087}}, "structure": {"cell": {"a": 11.896, "b": 3.365, "c": 5.773, "beta": 113.6}, "sites": [["Gd", "4i", 0.3917, 0, 0.1809], ["Mo", "4i", 0.1587, 0, 0.3238], ["C", "2a", 0, 0, 0], ["C", "4i", 0.2497, 0, 0.73]], "relaxed_in": "r²SCAN", "starting_structure": "a measured one from the Crystallography Open Database"}, "ground_state": {"method": "r²SCAN", "program": "our DFT code", "energy_above_hull_meV_per_atom": 0, "magnetic_order": "antiferromagnetic"}, "notes_on_the_results": {"notes": ["Part of Gd 5d lies far down, among the s bands, which pull its lower mark down to −9.1 eV, and can pull its centre too, which comes out at −2.83 eV, so neither is given as a value.", "Part of Mo 4d lies far down, among the s bands, which pull its lower mark down to −7.5 eV, so that isn't given as a value.", "Within 1.5 eV of the Fermi level the density of states, per eV and atom and averaged over about 0.1 eV, is highest (0.73) at −0.70 eV. It stays above half of that from −1.53 to −0.28 eV, which reaches beyond those 1.5 eV. Within 1.5 eV of the Fermi level it is lowest (0.24) at the Fermi level.", "The remaining notes are on the crystal's structure and ground state.", "Learned potentials relaxed some other structures of this formula and put them higher, and DFT didn't calculate them, so one may still be lower."]}, "run_times": {"this_property": ["Our DFT code, r²SCAN single point with density of states (14 atoms, 11×11×11 k-mesh, 20×20×20 k-mesh for the density of states, spin-polarised): 5.6 min on 16 vCPUs (AMD EPYC)."]}}